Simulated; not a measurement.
{"formula": "Ni2HTeO6", "space_group": "P1", "property": "refractive index and optical absorption", "method": {"name": "r²SCAN+U by independent particles, moved to HSE06's gap, without excitons, local fields, phonons or spin–orbit coupling", "program": "dft", "known_error": "We have no test on magnets, and in our tests on 54 other crystals with direct gaps over 1.2 eV, it missed the refractive index measured below the gap by 3% on average."}, "notes": ["The onsets share the error of HSE06's gap. In our tests on 44 magnetic insulators of 3d metals, HSE06 missed the measured gap, mostly an edge of absorption, by 0.7 eV on average, and was usually too wide.", "The remaining notes are on the crystal's structure and ground state.", "In our tests on oxides of divalent Mn or Ni, the gap in r²SCAN with a U was mostly too narrow, by up to 1.8 eV.", "r²SCAN+U can choose the wrong magnetic order, or give one to a crystal that really has none."], "caution": "Some of these results are doubtful; see the notes after them.", "values": {"refractive_index_at_long_wavelengths": 2.22, "electronic_permittivity": 4.93, "refractive_index_at_589_nm": 2.73, "refractive_index_at_589_nm_by_polarisation": {"nearly perpendicular to the ac plane": 2.13, "at 15° from c": 2.54, "at 12° from a": 3.38}, "birefringence_at_long_wavelengths": 0.454, "birefringence_at_589_nm": 1.249, "abbe_number": null, "onset_of_direct_absorption_at_1_per_μm_eV": 2.14, "onset_above_band_gap_eV": 0.03, "onset_of_direct_absorption_at_10_per_μm_eV": 2.21, "direct_absorption_at_589_nm_per_μm": 0, "efficiency_of_an_ideal_solar_cell_0.5_μm_thick_by_direct_absorption_percent": 19.5}, "structure": {"cell": {"a": 4.903, "b": 5.102, "c": 5.464, "alpha": 63.99, "beta": 89.53, "gamma": 60.98}, "sites": [["Ni", "1a", 0, 0, 0], ["Ni", "1a", 0.4673, 0.0499, 0.4532], ["H", "1a", 0.392, 0.522, 0.7057], ["Te", "1a", 0.7917, 0.4082, 0.4036], ["O", "1a", 0.0806, 0.2093, 0.2108], ["O", "1a", 0.1859, 0.2143, 0.6678], ["O", "1a", 0.4047, 0.5291, 0.2003], ["O", "1a", 0.5852, 0.5346, 0.6937], ["O", "1a", 0.7173, 0.8615, 0.2277], ["O", "1a", 0.8322, 0.9707, 0.6583]], "relaxed_in": "r²SCAN+U (U = 2.4 eV on Ni)", "starting_structure": "a calculated one from the Alexandria database"}, "ground_state": {"method": "r²SCAN+U", "program": "dft", "energy_above_hull_meV_per_atom": 80, "magnetic_order": "antiferromagnetic"}, "notes_on_the_results": {"notes": ["Every transition is moved up by 1.31 eV, which makes the least direct gap 2.14 eV, as in HSE06. The band gap in HSE06 is 2.12 eV, and without phonons nothing is absorbed between the two.", "The transition across r²SCAN+U's least direct gap is weak: its Kane energy 2|p|²/m is 0.05 eV, as a mean over polarisations. No transition at that point up to 3.0 eV higher has a mean Kane energy of 1 eV. But absorption is strong just above that gap, so the transition across the least direct gap doesn't describe the edge.", "Some polarisation reaches 1 per μm at 2.14 eV, and at 2.55 eV all of them do, a spread of 0.41 eV. The first polarisation lies at 15° from a and the last at 52° from b, 81° apart.", "Up to 9 eV, the mean ε₂, smoothed by 0.1 eV, has peaks of 2.8 at 2.4 eV, 3.3 at 3.2 eV and 3.1 at 6.4 eV.", "The mean index doesn't rise from 656 nm to 486, where it is 2.47 and 2.29, so it has no Abbe number.", "Sunlight (AM1.5G) offers 12.2 mA/cm² above the band gap of 2.12 eV, of which a film 500 nm thick on a mirror, with no reflection at its front, absorbs 11.6. With only the radiative loss of a perfect absorber with that gap, a film's efficiency would be 19.5%. That is as uncertain as the absorption near the edge.", "The shift exceeds the gap that it corrects, so the strength of the absorption near the edge is uncertain. Where that absorption is strong, the index is uncertain too, even at long wavelengths. In a magnet one shift for all transitions is crude, and those within an ion's own shell, which colour many such crystals, are missing. If p, d or f levels of Te form a band edge, spin–orbit coupling mixes them, which can brighten a weak or forbidden transition, though not one that parity forbids, and can shrink the spread between polarisations."]}, "run_times": {"this_property": ["HSE06 single point with band energies (20 atoms, 36 k-points, bands at 4 k-points, spin-polarised): 1.8 min on 16 vCPUs (Intel Xeon).", "r²SCAN+U single point with independent-particle optics (20 atoms, 192 k-points, 96-point k-mesh for the optics, 159 bands, k·p interpolation between the k-points, spin-polarised): 3.7 min on 16 vCPUs (Intel Xeon).", "r²SCAN+U single point with independent-particle optics (20 atoms, 192 k-points, 1 k-point for the optics, 45 empty bands, spin-polarised): 1.9 min on 16 vCPUs (Intel Xeon).", "Together these used 2.0 vCPU-hours."]}}